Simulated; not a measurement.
{"formula": "K3TeO3F3", "space_group": "R3", "property": "relaxed structure and formation energy", "method": {"name": "r²SCAN", "program": "dft", "known_error": "On oxides and halides in our tests, it missed measured formation enthalpies by 0.07 eV per atom and volumes by 1% on average. Its competing phases and elements may have used any of our builds. Put on one zero, their energies agreed within 0.13 meV per atom in nine of ten, but about one magnetic run in fifty ended in another state."}, "notes": ["A learned potential took the relaxation's first steps, and DFT finished it. No distortion of lower symmetry was looked for, except any that an order of spins or orbitals brings, so the crystal may be unstable against one.", "The values with spin–orbit coupling rest on a further run, with no atom moved. All the others leave it out.", "The hull is built from a list of measured and predicted phases of these elements, in the same method. Most of those were relaxed by a learned potential and then loosely by DFT, which in a few left the potential's cell as it was.", "A label such as K1 counts that element's sites, in the structure's order.", "The formation energy is relative to bcc K, trigonal Te, O₂ molecules and F₂ molecules.", "Our list of phases has no other structure of this formula, so none was compared.", "The gap in r²SCAN is typically 20 to 30% too narrow, by our tests."], "values": {"formation_energy_eV_per_atom": -2.149, "energy_above_hull_meV_per_atom": 0, "cohesive_energy_eV_per_atom": 3.75, "band_gap_eV": 3.55, "gap_is_direct": true, "least_direct_gap_eV": 3.55, "density_g_per_cm3": 3.4, "volume_Å3_per_atom": 17.11, "magnetic_order": "none", "formation_energy_with_spin_orbit_eV_per_atom": -2.142, "band_gap_with_spin_orbit_eV": 3.55, "least_direct_gap_with_spin_orbit_eV": 3.56, "dimensions_of_bonding": 3, "is_polar": true, "nearest_neighbours_Å": {"Te–O": 1.83, "Te–F": 2.02, "K–O": 2.59, "K–F": 2.62}, "neighbours": {"K1": "3 F at 2.75 Å and 6 O (3 at 2.89 and 3 at 3.45 Å)", "K2": "3 O at 2.59 Å and 3 F at 2.62 Å [KO₃F₃ octahedron, angles 86 to 97°]", "K3": "3 O at 2.72 Å and 6 F (3 at 2.80 and 3 at 3.47 Å)", "Te": "3 O at 1.83 Å and 3 F at 2.02 Å", "O": "1 Te at 1.83 Å and 4 K (3 at 2.59 to 2.89 and 1 at 3.45 Å)", "F": "1 Te at 2.02 Å and 4 K (3 at 2.62 to 2.80 and 1 at 3.47 Å)"}, "shortest_distances_of_other_pairs_Å": {"K–K": 3.52, "K–Te": 3.79}, "lowest_mixture_of_other_formulas": [{"formula": "K2Te2O7", "space_group": "Imma", "share_of_atoms": 0.367, "formation_energy_eV_per_atom": -1.363, "structure_is_by_analogy": true}, {"formula": "KF", "space_group": "Fm-3m", "share_of_atoms": 0.333, "formation_energy_eV_per_atom": -2.929, "structure_is_from": "the Materials Project"}, {"formula": "K2TeO2F4", "space_group": "C2/m", "share_of_atoms": 0.3, "formation_energy_eV_per_atom": -2.233, "structure_is_by_analogy": true}], "energy_above_that_mixture_meV_per_atom": -3}, "structure": {"cell": {"a": 6.275, "c": 15.054}, "sites": [["K", "3a", 0, 0, 0], ["K", "3a", 0, 0, 0.2341], ["K", "3a", 0, 0, 0.4956], ["Te", "3a", 0, 0, 0.7473], ["O", "9b", 0.0407, 0.4463, 0.4658], ["F", "9b", 0.1373, 0.7273, 0.3207]], "relaxed_in": "r²SCAN", "before_relaxation": {"source": "a calculated one from the Open Quantum Materials Database", "space_group": "R3", "cell": {"a": 6.159, "c": 14.818}, "sites": [["K", "3a", 0, 0, 0], ["K", "3a", 0, 0, 0.2387], ["K", "3a", 0, 0, 0.4944], ["Te", "3a", 0, 0, 0.7503], ["O", "9b", 0.034, 0.4381, 0.4695], ["F", "9b", 0.1293, 0.7256, 0.3214]]}}, "notes_on_the_results": {"notes": ["The relaxed crystal is itself among the listed phases, one from OQMD.", "No moments survive from a start with parallel spins.", "The band gap is direct, at Γ. The valence bands are as high at a point near k = (0, 0.24, 0.05), to within 0.01 eV. Here k is in the reciprocal axes of the conventional cell."]}, "run_times": {"relaxation_and_ground_state": ["The learned potential PET-MAD, first guess at the structure, which DFT may not use (10 atoms): 14 s on 4 vCPUs (Intel Xeon).", "r²SCAN single point, 3 runs (10 atoms): from 8 s (50 k-points) to 20 s (6×6×6 k-mesh) on 4 vCPUs, summing to 38 s.", "r²SCAN relaxation (10 atoms, 4×4×4 k-mesh, 6 steps): 11 s on 4 vCPUs (AMD EPYC).", "r²SCAN single point with band energies, 2 runs (10 atoms, 4×4×4 k-mesh): 12 s (bands at 18 k-points) and 26 s (bands at 81 k-points) on 4 vCPUs (Intel Xeon).", "r²SCAN+SOC single point with band energies (10 atoms, 50 k-points, bands at 10 k-points): 4 s on 16 vCPUs (AMD EPYC).", "Together these used 7.8 vCPU-minutes."]}}